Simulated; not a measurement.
{"formula": "La4SnAs2Te", "space_group": "P2/m", "property": "Bader charges", "method": {"name": "r²SCAN+rVV10, with Bader's analysis of the density", "program": "our DFT code", "known_error": "In our tests on over 100 crystals, our DFT code's and VASP's mean charges of an element differed by 0.01 e in the median, and by about 0.3 e at most, in perchlorates, where our DFT code's match a calculation with all the electrons."}, "notes": ["Sites are numbered by element in the order of the structure's list, and are given only where an element's atoms differ by 0.05 e or more.", "A Bader charge is not an oxidation state: in a salt it's usually smaller, and in an alloy it also counts how the atoms share the space.", "Our own script averages the atoms' charges, and gives any maximum of the density on a bond between two like atoms of a non-metal or metalloid to those atoms.", "Electrons between the atoms, as in an electride, count as an atom's unless the density has a maximum there.", "The values leave out spin–orbit coupling."], "values": {"mean_charges_e": {"La": 1.59, "Sn": -1.59, "As": -1.71, "Te": -1.32}, "charges_of_unlike_sites_e": {"La1": 1.61, "La2": 1.56}, "mean_basin_volumes_Å3": {"La": 24.1, "Sn": 43.6, "As": 36.5, "Te": 42.3}}, "structure": {"cell": {"a": 7.768, "b": 4.426, "c": 7.839, "beta": 108.79}, "sites": [["La", "2m", 0.2381, 0, 0.7297], ["La", "2n", 0.2544, 0.5, 0.2672], ["Sn", "1a", 0, 0, 0], ["As", "1f", 0, 0.5, 0.5], ["As", "1g", 0.5, 0, 0.5], ["Te", "1e", 0.5, 0.5, 0]], "relaxed_in": "r²SCAN+rVV10", "starting_structure": "a calculated one from the Alexandria database"}, "ground_state": {"method": "r²SCAN+rVV10", "program": "our DFT code", "energy_above_hull_meV_per_atom": 38, "magnetic_order": "none"}, "run_times": {"this_property": ["Our DFT code, r²SCAN+rVV10 single point with Bader charges (8 atoms, 336 k-points): 20 s on 16 vCPUs (AMD EPYC)."]}}